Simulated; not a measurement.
{"formula": "La2Pt2SbP", "space_group": "P3m1", "property": "Mössbauer parameters", "of": {"nucleus": "121Sb"}, "method": {"name": "r²SCAN", "program": "dft", "known_error": "In our tests its isomer shifts missed 16 measured ones by 0.5 mm/s on average, and its quadrupole couplings missed 83 measured ones of various elements, three of them Sb's, by 10% in the median."}, "notes": ["The parameters are for atoms at rest. Velocities are for the γ ray of 37.13 keV. The coupling is eQVzz, for the ground level's tabulated quadrupole moment Q of −543 mb (Stone, IAEA, INDC(NDS)-0833, 2021).", "The isomer shift is against InSb, from the density at the nucleus by a straight line that is fitted to the measured shifts of 16 sites. In our tests that line put InSb itself at +0.47 mm/s, and not at zero. How well it ranks similar crystals hasn't been tested.", "Spin–orbit coupling is left out, which can move the gradients at and beside Pt and Sb. In our tests it moved some heavy elements' by next to nothing, and Bi's in Bi₂Se₃ by over half."], "values": {"sites": {"Sb": {"isomer_shift_mm_per_s": 2.26, "quadrupole_coupling_mm_per_s": 2.78, "Vzz_1e21_V_per_m2": -6.35, "asymmetry": 0, "Vzz_axis": "along c"}}}, "structure": {"cell": {"a": 4.413, "c": 8.375}, "sites": [["La", "1a", 0, 0, 0], ["La", "1a", 0, 0, 0.4688], ["Pt", "1b", "1/3", "2/3", 0.23], ["Pt", "1c", "2/3", "1/3", 0.7107], ["Sb", "1b", "1/3", "2/3", 0.7447], ["P", "1c", "2/3", "1/3", 0.2297]], "relaxed_in": "r²SCAN", "starting_structure": "a calculated one from the Open Quantum Materials Database"}, "ground_state": {"method": "r²SCAN", "program": "dft", "energy_above_hull_meV_per_atom": 57, "magnetic_order": "none"}, "notes_on_the_results": {"notes": ["By Löwdin's projections, Sb's valence shell holds 1.50 s and 3.74 p electrons, of which the p orbital along the axis of Vzz holds 1.33 electrons, and the two across it 1.21 each on average. These counts move charge from anions to cations, so they compare only between sites with like neighbours, and to about 0.03 electron. In our tests an imbalance of under 0.2 electron followed the gradient poorly. In a few test crystals an s electron was worth about −19 mm/s of shift, and a p electron +1."]}, "run_times": {"this_property": ["r²SCAN single point with electric field gradients (6 atoms, 3,630 k-points): 12 s on 16 vCPUs (AMD EPYC).", "r²SCAN single point with electric field gradients (6 atoms, 1,800 k-points): 33 s on 4 vCPUs (AMD EPYC).", "r²SCAN single point (6 atoms, 726 k-points): 23 s on 4 vCPUs (AMD EPYC).", "Together these used 6.9 vCPU-minutes."]}}